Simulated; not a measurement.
{"formula": "RbCl", "space_group": "Fm-3m", "property": "sound speeds, the Debye temperature, and rough estimates of the thermal conductivity", "method": {"name": "Christoffel's equation for sound, starting from the crystal as relaxed in revTPSS", "program": "VASP 6.6.1", "run_in": "revTPSS", "by_quantity": ["Debye temperature, longitudinal speed of sound, transverse speed of sound: revTPSS, from the elastic constants"], "in_general": "The elastic constants, from strained cells in the ground state's own method, give the speeds and the Debye temperature. Cahill's model gives the conductivity of a glass, and Slack's formula a rough one for the crystal, with no scattering calculated and the anharmonicity guessed from Poisson's ratio. In our test on 51 measured crystals, with r²SCAN's elastic constants, Slack's was typically off by a factor of 2.6, either way. The ground state's own program gives the stresses. Our own scripts fit the elastic constants to them, and apply the published formulas."}, "values": {"longitudinal_sound_speed_of_a_polycrystal_in_km/s": 2.99, "shear_sound_speed_of_a_polycrystal_in_km/s": 1.68, "Debye_mean_of_the_sound_speeds_in_km/s": 1.83, "highest_sound_speed_in_any_direction_in_km/s": 3.42, "lowest_sound_speed_in_any_direction_in_km/s": 1.38, "acoustic_impedance_of_a_polycrystal_in_MRayl": 8.0, "Debye_temperature_from_the_elastic_constants_in_K": 163, "least_lattice_thermal_conductivity_at_300_K_by_Cahill's_model_in_W/(m_K)": 0.31, "lattice_thermal_conductivity_at_300_K_by_Slack's_formula_in_W/(m_K)": 2.3}, "structure": {"cell": {"a": 6.687}, "sites": [["Rb", "4a", 0, 0, 0], ["Cl", "4b", 0.5, 0.5, 0.5]], "relaxed_in": "revTPSS", "starting_structure": "a measured one from the Crystallography Open Database"}, "notes_on_the_results": {"notes": ["Sound, from the elastic constants by VASP's revTPSS: in a polycrystal 2.99 km/s lengthwise and 1.68 in shear, from a bulk modulus of 13.9 GPa, a shear modulus of 7.6 GPa and a density of 2.69 g/cm³. Its acoustic impedance is 8.0 MRayl.", "The three waves' speeds in km/s are 3.42, 1.38 and 1.38 along a. Over all directions they range from 1.38 to 3.42.", "Debye temperature: 163 K, from a mean speed of 1.83 km/s, which is over the single crystal's directions and weights the slowest waves most.", "Cahill's model gives 0.31 W/(m K) at 300 K for the conductivity that its lattice would have as a glass, which is roughly the least that it could have.", "Slack's formula gives 2.3 W/(m K) at 300 K, for 2 atoms in the primitive cell and a Grüneisen parameter of 1.60, which is only guessed from Poisson's ratio, 0.27. No scattering of phonons was calculated."]}, "run_times": {"this_calculation": ["The learned potential PET-OMat, finite-difference Hessian to precondition DFT's relaxation, 2 runs (2 atoms): 1 s each on 4 vCPUs (AMD EPYC).", "VASP, revTPSS relaxation in a fixed cell for the elastic constants, 2 runs (2 atoms, 6×6×6 k-mesh, 1 step): 31 to 32 s each on 4 vCPUs (Intel Xeon).", "Together these used 4.3 vCPU-minutes."]}}